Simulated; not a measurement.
{"formula": "C6H8Cl3NO", "space_group": "P2_1/c", "property": "orbital make-up of the electronic states", "method": {"name": "r²SCAN+rVV10, with Löwdin's projections of the states", "program": "our DFT code", "known_error": "In our tests on 61 crystals, our DFT code and VASP agreed within 0.05 eV on a centre and 1 point on a share nine times in ten, but another choice of orbitals often changes a share by 10 to 60% of itself, and typically moves a centre by 0.1 eV, or by 0.3 for an early metal's d and 0.7 for a metal's p."}, "notes": ["Our DFT code projects the states on free atoms' orbitals, made orthogonal by Löwdin's method, and our own script averages over energy, so counts and shares are approximate.", "A shell's centre is the mean energy of the middle 80% of its filled states, over all its element's atoms, and its marks are the means around their 10% and 90% points. Its count includes its share of the bonds, so a formally empty shell has one too.", "What a shell has below the lowest energy that is counted, as in the 2s bands of N, O and F, is left out, so its count can be short.", "Energies are from the valence-band top, and states are counted down to −12 eV. A shell may have gaps between its marks, so its centre is a mean and needn't be a level. Weight in a distant band can pull a mark far out, and the centre too.", "The shares of the highest filled and the lowest empty state are means over any states that are degenerate with them. Those within 0.3 eV can differ, since a flatter band nearby can outweigh that state.", "The rest of the states lies in shells that aren't named, such as most elements' outer s, or in no orbital, as between the atoms.", "The remaining notes are on the crystal's structure and ground state.", "In a crystal of molecules, the gap in r²SCAN+rVV10 was typically 35 to 45% narrower than by G₀W₀ in our tests."], "structure": {"cell": {"a": 7.527, "b": 6.321, "c": 19.809, "beta": 106.3}, "sites": [["C", "4e", 0.1411, 0.1709, 0.4367], ["C", "4e", 0.1719, 0.1974, 0.5086], ["C", "4e", 0.2039, 0.5108, 0.9109], ["C", "4e", 0.2626, 0.0411, 0.5547], ["C", "4e", 0.2947, 0.6682, 0.9565], ["C", "4e", 0.3223, 0.6405, 0.0282], ["H", "4e", 0.0366, 0.5925, 0.8132], ["H", "4e", 0.1241, 0.1609, 0.0289], ["H", "4e", 0.1903, 0.0968, 0.3097], ["H", "4e", 0.2631, 0.6551, 0.825], ["H", "4e", 0.2842, 0.0606, 0.6107], ["H", "4e", 0.3443, 0.6916, 0.436], ["H", "4e", 0.3434, 0.5469, 0.2804], ["H", "4e", 0.513, 0.6998, 0.298], ["O", "4e", 0.3994, 0.6663, 0.3103], ["N", "4e", 0.1724, 0.5401, 0.8361], ["Cl", "4e", 0.0234, 0.1373, 0.879], ["Cl", "4e", 0.2224, 0.2252, 0.7212], ["Cl", "4e", 0.4344, 0.6647, 0.586]], "relaxed_in": "r²SCAN+rVV10", "starting_structure": "a measured one from the Crystallography Open Database"}, "values": {"filled_shells": {"C 2p": {"electrons_per_atom": 2.7, "centre_eV": -5.01, "lower_mark_eV": -9.6, "upper_mark_eV": -1.0}, "H 1s": {"electrons_per_atom": 0.5, "centre_eV": -6.73, "lower_mark_eV": -9.4, "upper_mark_eV": -3.7}, "O 2p": {"electrons_per_atom": 5.0, "centre_eV": -4.25, "lower_mark_eV": -7.7, "upper_mark_eV": -1.8}, "N 2p": {"electrons_per_atom": 3.9, "centre_eV": -7.77, "lower_mark_eV": -9.6, "upper_mark_eV": -3.9}, "Cl 3p": {"electrons_per_atom": 5.2, "centre_eV": -2.43, "lower_mark_eV": -5.8, "upper_mark_eV": -1.1}}, "shares_within_0.3_eV_of_the_valence_band_top_percent": {"C 2p": 59, "Cl 3p": 39, "the rest": 1}, "shares_within_0.3_eV_of_the_conduction_band_bottom_percent": {"C 2p": 89, "Cl 3p": 2, "H 1s": 1, "the rest": 8}, "shares_of_the_highest_filled_state_percent": {"C 2p": 59, "Cl 3p": 39, "the rest": 1}, "shares_of_the_lowest_empty_state_percent": {"C 2p": 89, "Cl 3p": 1, "the rest": 9}}, "ground_state": {"method": "r²SCAN+rVV10", "program": "our DFT code", "energy_above_hull_meV_per_atom": 184, "magnetic_order": "none"}, "run_times": {"this_property": ["Our DFT code, r²SCAN+rVV10 single point with density of states (76 atoms, 48 k-points, 216-point k-mesh for the density of states): 3.1 min on 16 vCPUs (Intel Xeon)."]}}